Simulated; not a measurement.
{"material": "amorphous As₃₂Ge₃₀Te₃₈", "family": "infrared chalcogenide glasses", "design": {"base": "As", "second": "Ge", "second_percent": 30, "third": "Te", "third_percent": 38, "fourth": null, "fourth_percent": 0}, "nominal_atomic_percent": {"As": 32.0, "Ge": 30.0, "Te": 38.0}, "method": "A learned potential (a NEP) cooled 6 melts of about 100 atoms (starting temperature 1200 K) at 0.7 K/ps, under 0.3 GPa, and another, PET-MAD, annealed them. r²SCAN+rVV10 then relaxed each glass's atoms and volume at 0 K. The melts were cooled under a load, which was chosen to bring six trial glasses near their measured densities. So fast a quench leaves more disorder than a real glass has, and the composition may really crystallise or unmix. The cells were relaxed in r²SCAN+rVV10 at one k-point, without spin, first by VASP and then more tightly by our DFT code, which moved a cell's atoms by up to 0.80 Å. The density, the neighbours, the spectrum and HSE06's levels are our DFT code's, of the cells as it left them. The moduli, the formation energy and any dielectric constant are VASP's, of the cells as VASP had left them. A cell counts as relaxed if no force is over 0.15 eV/Å. A learned potential proposes how the ions follow a strain or a field, and directions in which it slides are pinned. That can leave one cell's modulus a fifth too high. The moduli are Voigt's averages, an upper bound. Neighbours are counted within 0.4 Å of the sum of their covalent radii but not across four-membered rings, and their means are over the atoms. The mean bond length averages each kind of bond's median. The formation energy is from the elements' crystals and molecules, whose runs had their own cutoff and k-meshes, with no correction. The electrons' responses are plain r²SCAN's. The spectrum is our DFT code's, of independent electrons on a 2×2×2 mesh, with the empty bands raised by HSE06's shift. Tauc's line is fitted where α is 100,000 to 400,000 per cm. The index is at 1550 nm, from that spectrum alone. The index leaves out the defects' absorption, below the Tauc gap or under 0.25 eV in r²SCAN. A nearly gapless cell's index can be a fifth from the others'. In plain r²SCAN the mean gap of the cells is 0.44 eV at Γ, but 0.20 eV on the spectrum's mesh, so a gap at Γ can overstate a cell's band gap.", "check_against_measurements": {"summary": "Against measurements on chalcogenide films and glasses, this method's mean error, and its root-mean-square error in a change, were: density 3% low and 4% (32 cases, and 1 with no value); Young's modulus 14% low and 20% (32 cases); index 7% high and 11% (18 cases); dielectric constant κ 4% high and 24% (8 cases, and 2 with no value); Tauc gap 22% low and 29% (27 cases). Over amorphous materials of all sorts, they were 1% high and 2% for 50 bond lengths, and 1% high and 13% for 53 coordination numbers. Between like materials the Tauc gap did no better than predicting no change. There were too few cases to judge dielectric constant κ. No formation energy or thermal conductivity was compared. The check didn't have our DFT code's relaxation, spectra and levels, so the errors with those are untested.", "properties": {"density": {"bar": "met", "least_change_taken_as_resolved": "10%"}, "Young's modulus": {"bar": "missed, with an error in a change of 20%, against a bar of 13% and 44% for predicting no change", "least_change_taken_as_resolved": "22%"}, "refractive index": {"bar": "missed, with an error in a change of 11%, against a bar of 3.5% and 22% for predicting no change", "least_change_taken_as_resolved": "13%"}, "mean bond length": {"bar": "missed, with an error in a change of 2.7% among films, against a bar of 2% and 22% for predicting no change", "least_change_taken_as_resolved": "4%"}, "mean coordination number": {"bar": "missed, with an error in a change of 13% (15% among films), against a bar of 10% and 69% for predicting no change", "least_change_taken_as_resolved": "17%"}}, "failed": {"Tauc gap, between like materials": "an error in a change of 29%, against a bar of 9% and 24% for predicting no change"}}, "density_g_per_cm3": {"mean": 5.28, "standard_error": 0.018, "cells": 6}, "youngs_modulus_gpa": null, "refractive_index": null, "tauc_gap_ev": {"mean": 0.481, "standard_error": 0.045, "cells": 6}, "mean_coordination": {"mean": 2.943, "standard_error": 0.016, "cells": 6}, "mean_bond_length_angstrom": {"mean": 2.584, "standard_error": 0.004, "cells": 6}, "formation_energy_ev_per_atom": {"mean": 0.081, "standard_error": 0.002, "cells": 6}, "reuss_lower_bound_on_youngs_modulus_gpa": null, "neighbours": {"As": {"As": {"number": 1.396, "median_distance_angstrom": 2.488}, "Ge": {"number": 1.115, "median_distance_angstrom": 2.492}, "Te": {"number": 0.542, "median_distance_angstrom": 2.64}}, "Ge": {"As": {"number": 1.189, "median_distance_angstrom": 2.492}, "Ge": {"number": 0.444, "median_distance_angstrom": 2.503}, "Te": {"number": 2.117, "median_distance_angstrom": 2.656}}, "Te": {"As": {"number": 0.456, "median_distance_angstrom": 2.64}, "Ge": {"number": 1.671, "median_distance_angstrom": 2.656}, "Te": {"number": 0.088, "median_distance_angstrom": 2.85}}}, "spectrum": {"note": "Near and below the gap it includes the defect states that so fast a quench leaves. There one cell's transition can dominate, and so coarse a mesh can exaggerate it. Points that those lowest transitions dominate are left out.", "photon_energy_ev": [1.0, 1.5, 2.0, 2.5, 3.0, 3.5], "epsilon_2": [7.356, 10.066, 12.233, 13.827, 14.732, 15.032]}, "each_cells_hse06_gap_between_levels_at_gamma_ev": [0.626, 0.774, 0.614, 0.673, 0.456, 0.786], "hse06_shift_of_the_spectrum_ev": 0.285, "each_cells_refractive_index": [4.431, 4.458, null, null, 4.091, 4.396], "notes_on_the_results": {"why_null": "Values of refractive_index and each_cells_refractive_index that aren't known to be sound are left out. Values of youngs_modulus_gpa and reuss_lower_bound_on_youngs_modulus_gpa that aren't known to be sound are left out.", "remarks": ["Cell 1 gave no response to a field. As VASP had left it, its ε∞ was very uneven or far too large, as a level in the gap can make it, and is left out.", "Cell 3 gave no response to a field. As VASP had left it, its gap in r²SCAN is under 0.25 eV on the spectrum's finer mesh, which is too narrow for a finite field, and its response is left out.", "Cell 4 gave no response to a field. As VASP had left it, its gap in r²SCAN is under 0.25 eV on the spectrum's finer mesh, which is too narrow for a finite field, and its response is left out.", "HSE06's highest filled and lowest empty levels at Γ may be a defect's.", "HSE06's shift is how much further apart it puts the six levels on each side of the gap, on average, than r²SCAN does.", "Tauc's line is fitted to the cells' mean r²SCAN spectrum of independent electrons, raised by HSE06's shift, where α is 100,000 to 400,000 cm⁻¹.", "The cells that have a spectrum have a mean density of 5.280 g/cm³."]}, "run_times": ["melt and quench on a learned NEP in LAMMPS, and an anneal on PET-MAD-S 1.6, 6 runs (100 atoms): 826 to 1,206 s each on 4 vCPUs (AMD EPYC, Intel Xeon).", "r²SCAN+rVV10 relaxation in our DFT code, 6 runs (100 atoms): 82 to 208 s each on 8 vCPUs (AMD EPYC, Intel Xeon).", "r²SCAN optical spectrum and HSE06 levels in our DFT code, 6 runs (100 atoms): 103 to 276 s each on 16 vCPUs (AMD EPYC, Intel Xeon)."]}